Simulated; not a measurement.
{"property": "adsorption energy beyond DFT", "adsorbate": "RuO4", "adsorbate_name": "ruthenium tetroxide", "adsorbate_formula": "O4Ru", "surface": "dried amorphous SiO₂, with strained, exposed Si and 1.4 free OH per nm²", "series": ["Adsorption of compounds of Ru on dried amorphous SiO₂, with strained, exposed Si and 1.4 free OH per nm², changing the ligands", "Adsorption of RuO4 on amorphous SiO₂, changing how the surface is ended"], "definition": "The energy of the slab with one adsorbate, less those of the relaxed clean slab and the free adsorbate, so that a negative one means binding. It has no zero-point, thermal or spin–orbit term.", "slab": "The slab was cut from a glass that the learned potential PET-MAD-S 1.6 quenched from the melt, and that r²SCAN+rVV10 relaxed to zero stress. Its lower part is held, and the cut bonds there are capped with H or OH. That potential chose which silanols to condense, and annealed the top, and r²SCAN+rVV10 then chose among several forms. Its cell has 58 O, 29 Si and 8 H, and one adsorbate on one side, which is 0.69 per nm².", "structures": "A value beyond DFT is from single points on r²SCAN+rVV10's lattice and structures, and not at its own minimum. The structure with the adsorbate is the lowest found in which it stays whole, from poses that learned potentials proposed. 1 of its O is bonded to 1 Si of the surface; its Ru is bonded to 1 O of the surface.", "methods": {"RPA": "Exact exchange and the RPA's correlation on PBEsol's orbitals, with PAW, cutoffs of 570 eV for the orbitals and 200 eV for the response, and the DFT code's own corrections for that cutoff and for the mesh. It takes the whole slab, without spin, in a cell 24 Å high, with the Γ point, and the free adsorbate in a box. rSE adds renormalised single excitations.", "CCSD(T)-corrected": "The slab's value in RPA+rSE, plus CCSD(T)'s less RPA+rSE's on the slab's atoms that lie round the adsorbate, which are cut alike from the clean slab. With H on their 12 cut bonds they make the cluster H12O9Si6. CCSD(T) is MP2, extrapolated from triple- and quadruple-zeta sets with half of the counterpoise correction, plus its difference from MP2 in the smaller set, with frozen cores, frozen natural orbitals and a tolerance of 1 meV. The sets are correlation-consistent, with diffuse functions on O, and core–valence ones on Ru, with a pseudopotential past Ni. The cluster's RPA is extrapolated like its MP2, and its functionals take the larger set.", "the functionals": "Plane-wave PAW DFT, with a dipole correction and Gaussian smearing of 0.01 eV, extrapolated to none. r²SCAN+rVV10 relaxed the slabs at a cutoff of 570 eV with the Γ point. rev-vdW-DF2, RPBE-D3, HSE06-D3 and ωB97M-V are self-consistent single points on those structures, at 510 eV (570 for ωB97M-V). D3 is the dftd3 library's, with zero damping for RPBE and Becke–Johnson damping for HSE06. The free adsorbate is in a box, at Γ. The DFT code's cutoffs are the middle of a smooth edge, and its single points have its search for lower electronic states. The slab's runs have no spin, and that with the adsorbate was tested for a magnetic state."}, "known_errors": {"beyond DFT": "This sort of face and adsorbate is unchecked against measurements. Against 14 measured energies of small molecules on hydroxylated silica, CCSD(T)-corrected erred by 0.43 eV (79%) on average, nearly all by binding too strongly, which missed our marks; r²SCAN+rVV10 erred by 0.51 eV (95%) in the same cases. All but one set a powder against the best site of one patch of glass, which is a hollow or a strained Si. In tests of convergence alone, a finer mesh or a higher response cutoff moved the RPA by 0.01 eV (1%) on average. A larger cluster moved the corrected value by 0.01 eV (1%). It also keeps the difference between RPA+rSE in plane waves and in Gaussians, which was 0.02 eV (2%) on average and 0.09 eV at most.", "the functionals": "Against 14 measured energies of small molecules on hydroxylated silica, r²SCAN+rVV10 failed our check. It missed them by 0.51 eV on average (95% of their mean), mostly binding too strongly, and changes between like cases by 0.30 eV (326%). The other methods' errors in the energies were 83% in rev-vdW-DF2, 78% in RPBE-D3, 101% in HSE06-D3 and 93% in ωB97M-V. All but one of those cases set a powder against the best site of a small patch of glass, which has deep hollows and strained Si. They leave out additions across a Si–O bond, by a rule made after the first results. On quartz, the one crystal, r²SCAN+rVV10's error was 5%. None of those adsorbates had Ru. In 76 adsorptions of molecules on silicon and, less often, its oxide and nitride, mostly weak ones, the mean differences from our values corrected to CCSD(T) were 8% (0.05 eV) for r²SCAN+rVV10, 10% for rev-vdW-DF2, 12% for ωB97M-V, 15% for RPBE-D3 and 17% for HSE06-D3. In 70 random cases, two searches that were at least as thorough as this one differed by over 0.05 eV in five (by up to 1.2 eV, or about 50%), and in a sixth only one of them found a minimum with the molecule whole. So a lower structure is missed in a few per cent or more. In 25 cases, 1.3 to 2 times the area moved the energy by 0.02 eV on average (1%), and 0.19 at most. In 27 cases on nine crystalline faces, a slab half as thick again moved it by 0.01 eV on average (1%) and 0.08 at most, but on rutile TiO₂(110) the thickness moved it by up to 0.3 eV (12%). "}, "notes": ["This is one patch of 1.5 nm² of one glass, whose sites differ from each other and from other patches'. It has strained small rings, and hollows about 5 Å deep. Its two silanols are a vicinal pair, with no hydrogen bond. One top Si is strongly flattened, and may be unusually reactive.", "The energies here count from a higher, metastable form."], "doubts": ["Some of these results are doubtful; see the notes after them."], "by_how_much_each_binds_more_than_that_CCSD(T)_value_percent": {"RPA+rSE": 46, "RPA": -13, "r²SCAN+rVV10": 30, "rev-vdW-DF2": -6, "RPBE-D3": -27, "HSE06-D3": 9, "ωB97M-V": 1}, "parts_of_RPA+rSE_eV": {"without_correlation": 0.86, "RPA_correlation": -1.47, "single_excitations": -0.41}, "the_cluster": {"adsorption_energy_on_it_alone_eV": {"r²SCAN+rVV10": -0.34, "ωB97M-V": -0.09, "Hartree–Fock": 0.89, "MP2": -0.27, "RPA": 0.05, "RPA+rSE": -0.46, "CCSD(T)": -0.14}, "the_slab's_CCSD(T)_value_with_r²SCAN+rVV10_in_place_of_RPA+rSE_eV": -0.7, "whole_counterpoise_correction_of_extrapolated_MP2_eV": 0.048, "largest_T1_diagnostic": 0.031, "structure": {"about": "In Å, with z along the outward normal. The cluster's last 12 H are its caps.", "adsorbate": ["Ru 0.00 0.00 0.00", "O -0.11 0.03 1.67", "O 1.64 -0.10 -0.34", "O -0.82 -1.37 -0.48", "O -0.74 1.62 -0.28"], "cluster": ["O 1.91 1.19 -3.84", "Si 0.92 -0.02 -3.41", "O 1.89 -1.24 -2.93", "O -0.31 2.73 -2.92", "O -0.19 0.41 -2.24", "Si -4.41 1.44 -2.04", "Si -1.33 1.94 -1.89", "O 4.05 -1.15 -1.46", "Si -3.35 4.18 -1.74", "Si 2.80 -2.15 -1.94", "O -4.52 2.99 -1.47", "O -1.99 3.41 -1.40", "Si 0.90 -4.33 -1.40", "O 1.64 -2.89 -1.00", "O -2.79 1.07 -1.87", "H 2.81 1.46 -4.02", "H 0.20 -0.50 -4.61", "H -0.25 3.22 -3.75", "H -4.64 1.19 -3.48", "H -5.50 0.59 -1.50", "H 4.70 -0.63 -1.94", "H -3.68 4.50 -3.15", "H -3.12 5.54 -1.19", "H 3.48 -3.34 -2.52", "H 1.22 -4.55 -2.83", "H -0.56 -4.55 -1.24", "H 1.59 -5.31 -0.52"]}}, "notes_on_the_results": {"doubts": ["A value beyond DFT lies unusually far from the other methods', or has an unusually large counterpoise correction, so a fault in its runs can't be ruled out."]}, "run_times": ["r²SCAN+rVV10 and ωB97M-V on capped clusters or the free adsorbate, in a quadruple-zeta basis, in the DFT code (32 atoms): 11 s on one H100.", "r²SCAN+rVV10 and ωB97M-V on capped clusters or the free adsorbate, in a quadruple-zeta basis, in the DFT code (5 atoms): 6 s on 16 vCPUs (AMD EPYC).", "MP2 on capped clusters or the adsorbate, in triple- and quadruple-zeta bases, in the DFT code (32 atoms): 201 s on one H100.", "MP2 on capped clusters or the adsorbate, in triple- and quadruple-zeta bases, in the DFT code (5 atoms): 17 s on 16 vCPUs (AMD EPYC).", "the RPA on PBEsol's orbitals, for capped clusters or the adsorbate, in triple- and quadruple-zeta bases, in the DFT code (32 atoms): 78 s on one H100.", "the RPA on PBEsol's orbitals, for capped clusters or the adsorbate, in triple- and quadruple-zeta bases, in the DFT code (5 atoms): 10 s on 16 vCPUs (AMD EPYC).", "CCSD(T) on capped clusters or the free adsorbate, in a triple-zeta basis, in the DFT code (32 atoms): 204 s on one H100.", "CCSD(T) on capped clusters or the free adsorbate, in a triple-zeta basis, in the DFT code (5 atoms): 115 s on 16 vCPUs (Intel Xeon).", "the RPA on PBEsol's orbitals, in the DFT code (100 atoms): 98 s on one H100.", "the RPA on PBEsol's orbitals, in the DFT code (95 atoms): 83 s on one H200.", "the RPA on PBEsol's orbitals, for the free adsorbate, in the DFT code (5 atoms): 15 s on one H200."]}